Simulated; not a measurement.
{"formula": "NaAlSiS4", "space_group": "Cmcm", "property": "relaxed structure and formation energy", "method": {"name": "r²SCAN", "program": "dft", "known_error": "On compounds other than oxides and halides in our tests, it missed measured formation enthalpies by 0.06 eV per atom and volumes by 1.6% on average. Its competing phases and elements may have used any of our builds. Put on one zero, their energies agreed within 0.13 meV per atom in nine of ten, but about one magnetic run in fifty ended in another state."}, "notes": ["A learned potential took the relaxation's first steps, and DFT finished it. No distortion of lower symmetry was looked for, except any that an order of spins or orbitals brings, so the crystal may be unstable against one.", "The hull is built from a list of measured and predicted phases of these elements, in the same method. Most of those were relaxed by a learned potential and then loosely by DFT, which in a few left the potential's cell as it was.", "A label such as S1 counts that element's sites, in the structure's order.", "The formation energy is relative to bcc Na, fcc Al, diamond Si and orthorhombic S₈.", "The gap in r²SCAN is typically 20 to 30% too narrow, by our tests."], "structure": {"cell": {"a": 7.752, "b": 11.313, "c": 7.083}, "sites": [["Na", "4a", 0, 0, 0], ["Al", "4c", 0, 0.3714, 0.25], ["Si", "4c", 0, 0.6322, 0.25], ["S", "8f", 0, 0.2538, 0.5099], ["S", "8g", 0.2104, 0.51, 0.25]], "relaxed_in": "r²SCAN", "before_relaxation": {"source": "a calculated one from the Alexandria database", "space_group": "Cmcm", "cell": {"a": 7.857, "b": 11.469, "c": 7.116}, "sites": [["Na", "4a", 0, 0, 0], ["Al", "4c", 0, 0.3728, 0.25], ["Si", "4c", 0, 0.6314, 0.25], ["S", "8f", 0, 0.2554, 0.5097], ["S", "8g", 0.209, 0.51, 0.25]]}}, "values": {"formation_energy_eV_per_atom": -1.123, "energy_above_hull_meV_per_atom": 44, "cohesive_energy_eV_per_atom": 4.15, "band_gap_eV": 2.85, "gap_is_direct": false, "least_direct_gap_eV": 2.87, "density_g_per_cm3": 2.21, "volume_Å3_per_atom": 22.19, "magnetic_order": "none", "dimensions_of_bonding": 3, "is_polar": false, "nearest_neighbours_Å": {"Si–S": 2.13, "Al–S": 2.26, "Na–S": 2.86}, "neighbours": {"Na": "6 S (4 at 2.86 and 2 at 2.87 Å) [NaS₆ octahedron, angles 77 to 103°]", "Al": "4 S (2 at 2.26 and 2 at 2.27 Å) [AlS₄ tetrahedron, angles 92 to 114°]", "Si": "4 S (2 at 2.13 and 2 at 2.14 Å) [SiS₄ tetrahedron, angles 99 to 113°]", "S1": "1 Si at 2.13 Å, 1 Al at 2.27 Å (Si–S–Al 107°) and 1 Na at 2.87 Å", "S2": "1 Si at 2.14 Å, 1 Al at 2.26 Å (Si–S–Al 84°) and 2 Na at 2.86 Å"}, "shortest_distances_of_other_pairs_Å": {"Al–Si": 2.95, "Na–Na": 3.54}, "lowest_mixture_of_other_formulas": [{"formula": "Na2Al2SiS6", "space_group": "Cc", "share_of_atoms": 0.786, "formation_energy_eV_per_atom": -1.263, "structure_is_by_analogy": true}, {"formula": "SiS2", "space_group": "Ibam", "share_of_atoms": 0.214, "formation_energy_eV_per_atom": -0.759, "structure_is_from": "the Materials Project"}], "energy_above_that_mixture_meV_per_atom": 32}, "notes_on_the_results": {"notes": ["Through its 6 S, Na shares edges with 2 Na, and corners with 6 Al and 6 Si. Through its 4 S, Al shares an edge with 1 Si, and corners with 6 Na and 2 Si. Through its 4 S, Si shares an edge with 1 Al, and corners with 6 Na and 2 Al.", "The crystal lies 44 meV per atom above another structure of this formula, one from our own calculations in space group P4/nbm. That structure has a formation energy of −1.168 eV per atom and 23.4 Å³ per atom, and is listed with 14 atoms in its primitive cell. On its own mesh of k-points, that structure's gap is 3.9 eV in r²SCAN.", "No moments survive from a start with parallel spins.", "The band gap is indirect, from the zone-boundary point k = (0, 1, 0) to Γ. The least direct gap lies at Γ. Here k is in the reciprocal axes of the conventional cell."]}, "run_times": {"relaxation_and_ground_state": ["The learned potential PET-MAD, first guess at the structure, which DFT may not use (14 atoms): 10 s on 4 vCPUs (Intel Xeon).", "r²SCAN single point, 2 runs (14 atoms): 14 s (128 k-points) and 16 s (36 k-points, spin-polarised) on 4 vCPUs (Intel Xeon).", "r²SCAN relaxation (14 atoms, 36 k-points, 5 steps): 15 s on 4 vCPUs (Intel Xeon).", "r²SCAN single point with band energies (14 atoms, 36 k-points, bands at 55 k-points): 6 s on 16 vCPUs (Intel Xeon).", "r²SCAN single point with band energies (14 atoms, 36 k-points, bands at 26 k-points): 10 s on 4 vCPUs (Intel Xeon).", "Together these used 5.9 vCPU-minutes."]}}